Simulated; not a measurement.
{"formula": "Ca3Pd2Au", "space_group": "P4/mmm", "property": "Bader charges", "method": {"name": "r²SCAN, with Bader's analysis of the density", "program": "our DFT code", "known_error": "In our tests on over 100 crystals, our DFT code's and VASP's mean charges of an element differed by 0.01 e in the median, and by about 0.3 e at most, in perchlorates, where our DFT code's match a calculation with all the electrons."}, "notes": ["A Bader charge is not an oxidation state: in a salt it's usually smaller, and in an alloy it also counts how the atoms share the space.", "Our own script averages the atoms' charges, and gives any maximum of the density on a bond between two like atoms of a non-metal or metalloid to those atoms.", "Electrons between the atoms, as in an electride, count as an atom's unless the density has a maximum there.", "The values leave out spin–orbit coupling."], "values": {"mean_charges_e": {"Ca": 1.35, "Pd": -1.37, "Au": -1.31}, "mean_basin_volumes_Å3": {"Ca": 13.6, "Pd": 30.0, "Au": 32.3}}, "structure": {"cell": {"a": 3.55, "c": 10.561}, "sites": [["Ca", "1a", 0, 0, 0], ["Ca", "2g", 0, 0, 0.3259], ["Pd", "2h", 0.5, 0.5, 0.1624], ["Au", "1d", 0.5, 0.5, 0.5]], "relaxed_in": "r²SCAN", "starting_structure": "a calculated one from the Alexandria database"}, "ground_state": {"method": "r²SCAN", "program": "our DFT code", "energy_above_hull_meV_per_atom": 25, "magnetic_order": "none"}, "run_times": {"this_property": ["Our DFT code, r²SCAN single point with Bader charges (6 atoms, 726 k-points): 19 s on 4 vCPUs (Intel Xeon)."]}}